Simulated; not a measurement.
{"series": "Exchange of OiPr in VO(OiPr)3 with a co-reactant, in the gas", "what_changes": "the co-reactant", "about": "These values are gathered from the members' own records, and the series may have further members that aren't given here. A pair of members is compared in the methods that have both. The methods disagree on it if two put it in opposite orders, each by more than any stated margin, and it's otherwise too close to tell if one is within that margin. Signs are counted likewise. A percentage is null where the mean size is within the margin. Agreement between methods doesn't show that they're right.", "quantities": [{"quantity": "the reaction's enthalpy at 298 K, in kJ/mol", "methods_and_checks": ["Single points, in Gaussian bases, on PBE0-D3(BJ) structures, with shared vibrational and spin–orbit terms. CCSD(T) is in a triple-zeta basis, with MP2's correction to quadruple zeta. A member may never have been made. The check that follows covers only the members that are marked as within it. On 30 measured exchange enthalpies (nearly all the mean, per ligand, of replacing all of a centre's halides, methyls or hydrides with HF or water), ωB97M-V is off by a mean of 5 kJ/mol (11%), and passes the marks that were set beforehand."], "members": [{"member": "HF, which leaves F on the centre and gives H–OiPr", "ωB97M-V": -20.8, "PBE0-D3(BJ)": -18.3, "r²SCAN-D4": -22.8, "ωB97M(2)": -16.3, "CCSD(T)": -4.9}, {"member": "NH3, which leaves NH2 on the centre and gives H–OiPr", "ωB97M-V": 56.3, "PBE0-D3(BJ)": 57.3, "r²SCAN-D4": 63.5, "ωB97M(2)": 62.0, "CCSD(T)": 62.3}, {"member": "H2O, which leaves OH on the centre and gives H–OiPr", "ωB97M-V": 17.4, "PBE0-D3(BJ)": 19.0, "r²SCAN-D4": 18.7, "ωB97M(2)": 22.6, "CCSD(T)": 26.1}], "agreement": {"margin": 4.0, "all methods": {"on_each_member's_sign": {"agree": 3, "disagree": 0}, "on_each_pair's_order": {"agree": 3, "disagree": 0}}, "PBE0-D3(BJ) against ωB97M-V": {"on_each_member's_sign": {"agree": 3, "disagree": 0}, "on_each_pair's_order": {"agree": 3, "disagree": 0}, "mean_difference": 1.7, "mean_absolute_difference_as_percent_of_the_mean_size": 5.4, "mean_absolute_difference_in_changes_between_members_as_percent_of_their_mean_size": 1.9}, "r²SCAN-D4 against ωB97M-V": {"on_each_member's_sign": {"agree": 3, "disagree": 0}, "on_each_pair's_order": {"agree": 3, "disagree": 0}, "mean_difference": 2.17, "mean_absolute_difference_as_percent_of_the_mean_size": 11.1, "mean_absolute_difference_in_changes_between_members_as_percent_of_their_mean_size": 11.9}, "ωB97M(2) against ωB97M-V": {"on_each_member's_sign": {"agree": 3, "disagree": 0}, "on_each_pair's_order": {"agree": 3, "disagree": 0}, "mean_difference": 5.13, "mean_absolute_difference_as_percent_of_the_mean_size": 16.3, "mean_absolute_difference_in_changes_between_members_as_percent_of_their_mean_size": 1.6}, "CCSD(T) against ωB97M-V": {"on_each_member's_sign": {"agree": 3, "disagree": 0}, "on_each_pair's_order": {"agree": 3, "disagree": 0}, "mean_difference": 10.2, "mean_absolute_difference_as_percent_of_the_mean_size": 32.4, "mean_absolute_difference_in_changes_between_members_as_percent_of_their_mean_size": 12.8}}}, {"quantity": "the saddle point's enthalpy over the separate reactants at 298 K, in kJ/mol", "methods_and_checks": ["Single points, in Gaussian bases, on PBE0-D3(BJ) structures, with shared vibrational and spin–orbit terms. CCSD(T) is in a triple-zeta basis, with MP2's correction to quadruple zeta. A member may never have been made. The check that follows covers only the members that are marked as within it. A check on 9 measured activation energies (of β-hydride elimination from alkyls of B, Al and Ga, and of the decay of SiH4, Si2H6 and GeH4) missed its marks, as only 5 gave a saddle in PBE0. With ωB97M-V added for such saddles, 9 of the same cases give one, and ωB97M-V is off by a mean of 10 kJ/mol (6.3%), and most on Si2H6, whose saddle lies under its products. Its changes between like molecules are 83% off, and too few are clear for a verdict. Any complex of the two reactants isn't calculated here. Where a Lewis acid meets a base such as NH3 or H2O, the barrier from their complex can be higher by 100 kJ/mol or more."], "members": [{"member": "HF, which leaves F on the centre and gives H–OiPr", "ωB97M-V": 16.0, "PBE0-D3(BJ)": 17.5, "r²SCAN-D4": 3.6, "ωB97M(2)": 5.9, "CCSD(T)": 17.3}, {"member": "NH3, which leaves NH2 on the centre and gives H–OiPr", "ωB97M-V": 80.4, "PBE0-D3(BJ)": 75.1, "r²SCAN-D4": 71.6, "ωB97M(2)": 76.0}, {"member": "H2O, which leaves OH on the centre and gives H–OiPr", "ωB97M-V": 47.8, "PBE0-D3(BJ)": 45.3, "r²SCAN-D4": 34.4, "ωB97M(2)": 40.7, "CCSD(T)": 48.6}], "agreement": {"margin": 4.0, "all methods": {"on_each_member's_sign": {"agree": 2, "disagree": 0, "too_close_to_tell": 1}, "on_each_pair's_order": {"agree": 3, "disagree": 0}}, "PBE0-D3(BJ) against ωB97M-V": {"on_each_member's_sign": {"agree": 3, "disagree": 0}, "on_each_pair's_order": {"agree": 3, "disagree": 0}, "mean_difference": -2.1, "mean_absolute_difference_as_percent_of_the_mean_size": 6.4, "mean_absolute_difference_in_changes_between_members_as_percent_of_their_mean_size": 10.6}, "r²SCAN-D4 against ωB97M-V": {"on_each_member's_sign": {"agree": 2, "disagree": 0, "too_close_to_tell": 1}, "on_each_pair's_order": {"agree": 3, "disagree": 0}, "mean_difference": -11.5, "mean_absolute_difference_as_percent_of_the_mean_size": 24.0, "mean_absolute_difference_in_changes_between_members_as_percent_of_their_mean_size": 7.1}, "ωB97M(2) against ωB97M-V": {"on_each_member's_sign": {"agree": 3, "disagree": 0}, "on_each_pair's_order": {"agree": 3, "disagree": 0}, "mean_difference": -7.2, "mean_absolute_difference_as_percent_of_the_mean_size": 15.0, "mean_absolute_difference_in_changes_between_members_as_percent_of_their_mean_size": 8.9}, "CCSD(T) against ωB97M-V": {"on_each_member's_sign": {"agree": 2, "disagree": 0}, "on_each_pair's_order": {"agree": 1, "disagree": 0}, "mean_difference": 1.05, "mean_absolute_difference_as_percent_of_the_mean_size": 3.3, "mean_absolute_difference_in_changes_between_members_as_percent_of_their_mean_size": 1.6}}}]}